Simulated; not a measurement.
{"formula": "V4O5F7", "space_group": "P1", "property": "refractive index and optical absorption", "method": {"name": "r²SCAN+U by independent particles, moved to HSE06's gap, without excitons, local fields, phonons or spin–orbit coupling", "program": "dft", "known_error": "We have no test on magnets, and in our tests on 54 other crystals with direct gaps over 1.2 eV, it missed the refractive index measured below the gap by 3% on average."}, "notes": ["The onsets share the error of HSE06's gap. In our tests on seven magnetic oxides of Ti or V, HSE06's gap was 0.9 to 2.2 eV wider than the measured one.", "The remaining notes are on the crystal's structure and ground state.", "In our tests on five chlorides and bromides, the gap in r²SCAN with a U was up to 1.5 eV too narrow. We have tested no fluoride, whose gap may be several eV too narrow.", "r²SCAN+U can choose the wrong magnetic order, or give one to a crystal that really has none.", "A U can give moments to a compound with one d electron that really has none, as it does the metal SrVO₃, and VO₂, whose ions really pair.", "With a U, an order of the d orbitals can distort a crystal far more than it really does."], "caution": "Some of these results are doubtful; see the notes after them.", "values": {"refractive_index_at_long_wavelengths": 2.0, "electronic_permittivity": 3.98, "refractive_index_at_589_nm": 2.11, "refractive_index_at_589_nm_by_polarisation": {"at 38° from c": 1.91, "at 55° from c": 2.17, "at 17° from a": 2.23}, "birefringence_at_long_wavelengths": 0.252, "birefringence_at_589_nm": 0.313, "abbe_number": null, "onset_of_direct_absorption_at_1_per_μm_eV": 2.83, "onset_above_band_gap_eV": 0.18, "onset_of_direct_absorption_at_10_per_μm_eV": 3.34, "direct_absorption_at_589_nm_per_μm": 0, "efficiency_of_an_ideal_solar_cell_0.5_μm_thick_by_direct_absorption_percent": 6.8}, "structure": {"cell": {"a": 5.102, "b": 5.274, "c": 8.933, "alpha": 73.2, "beta": 89.78, "gamma": 61.09}, "sites": [["V", "1a", 0, 0, 0], ["V", "1a", 0.204, 0.5708, 0.7537], ["V", "1a", 0.5059, 0.0668, 0.5], ["V", "1a", 0.7807, 0.517, 0.2591], ["O", "1a", 0.1322, 0.2866, 0.3465], ["O", "1a", 0.1992, 0.8127, 0.8826], ["O", "1a", 0.6217, 0.305, 0.4122], ["O", "1a", 0.8424, 0.7998, 0.0863], ["O", "1a", 0.8478, 0.7924, 0.669], ["F", "1a", 0.1613, 0.3016, 0.9323], ["F", "1a", 0.2923, 0.2707, 0.6459], ["F", "1a", 0.3179, 0.8212, 0.1682], ["F", "1a", 0.3545, 0.7752, 0.592], ["F", "1a", 0.6672, 0.3007, 0.8419], ["F", "1a", 0.6973, 0.7981, 0.3768], ["F", "1a", 0.7661, 0.3118, 0.1206]], "relaxed_in": "r²SCAN+U (U = 1 eV on V)", "starting_structure": "a calculated one from the Alexandria database"}, "ground_state": {"method": "r²SCAN+U", "program": "dft", "energy_above_hull_meV_per_atom": 5, "magnetic_order": "antiferromagnetic"}, "notes_on_the_results": {"notes": ["Every transition is moved up by 1.50 eV, which makes the least direct gap 2.66 eV, as in HSE06. That is also its band gap, to within 0.02 eV.", "The transition across r²SCAN+U's least direct gap is forbidden or nearly so: its Kane energy 2|p|²/m is under 0.01 eV. The first transition at that point whose mean Kane energy is 1 eV or more lies 2.96 eV higher.", "Some polarisation reaches 1 per μm at 2.70 eV, and at 3.14 eV all of them do, a spread of 0.44 eV. The first polarisation lies at 31° from a and the last at 30° from b, 79° apart.", "Up to 10 eV, the mean ε₂, smoothed by 0.1 eV, has peaks of 3.8 at 3.5 eV, 4.6 at 5.8 eV, 4.4 at 6.9 eV and 3.5 at 9.4 eV.", "The mean index rises by 0.1157 from 656 to 486 nm, for an Abbe number of 9.6, which doesn't count, since the crystal absorbs at or near those wavelengths.", "Sunlight (AM1.5G) offers 4.5 mA/cm² above the band gap of 2.65 eV, of which a film 500 nm thick on a mirror, with no reflection at its front, absorbs 3.2. With only the radiative loss of a perfect absorber with that gap, a film's efficiency would be 6.8%. That is as uncertain as the absorption near the edge.", "The shift exceeds the gap that it corrects, so the strength of the absorption near the edge is uncertain. Where that absorption is strong, the index is uncertain too, even at long wavelengths. In a magnet one shift for all transitions is crude, and those within an ion's own shell, which colour many such crystals, are missing.", "The remaining notes are on the crystal's structure and ground state.", "The crystal's relaxation began in space group C2 with 16 atoms in the primitive cell, and didn't keep that symmetry."]}, "run_times": {"this_property": ["HSE06 single point (32 atoms, 16 k-points, spin-polarised): 42 s on 16 vCPUs (AMD EPYC).", "r²SCAN+U single point with independent-particle optics (32 atoms, 128 k-points, 260 bands, k·p interpolation between the k-points, spin-polarised): 13 min on 16 vCPUs (Intel Xeon).", "r²SCAN+U single point with independent-particle optics (32 atoms, 128 k-points, 1 k-point for the optics, 80 empty bands, spin-polarised): 2.4 min on 16 vCPUs (AMD EPYC).", "Together these used 4.3 vCPU-hours."]}}